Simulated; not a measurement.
{"formula": "LaY6Pd3", "space_group": "Cmc2_1", "property": "plasma frequency and Fermi velocity", "method": {"name": "r²SCAN", "program": "The DFT code and BoltzTraP2 26.3.1", "known_error": "In our tests on 28 metals, its plasma frequencies missed the measured ones by 13% in the median and were mostly too high, most of all in the magnets Fe and FeSn, at 1.7 and 2.6 times the measured."}, "notes": ["BoltzTraP2 interpolated the bands from 185 irreducible k-points. The sums over the Fermi surface are at 300 K, without spin–orbit coupling. The plasma frequency is Drude's, unscreened. All electrons are taken to have one mean free path λ, which isn't calculated. Correlations that make electrons heavier are left out."], "structure": {"cell": {"a": 11.354, "b": 13.308, "c": 7.335}, "sites": [["La", "4a", 0, 0.1856, 0], ["Y", "4a", 0, 0.2703, 0.4604], ["Y", "4a", 0, 0.4718, 0.1165], ["Y", "8b", 0.1714, 0.0411, 0.6194], ["Y", "8b", 0.2217, 0.311, 0.7706], ["Pd", "4a", 0, 0.0755, 0.3271], ["Pd", "8b", 0.1914, 0.3949, 0.4049]], "relaxed_in": "r²SCAN", "starting_structure": "a calculated one from the Alexandria database"}, "values": {"plasma_frequency_eV": 1.05, "rms_fermi_velocity_1e5_m_per_s": 1.24, "resistivity_times_mean_free_path_1e-16_ohm_m2": 59.6, "lowest_plasma_frequency_eV": 0.84, "highest_plasma_frequency_eV": 1.36, "resistivity_times_mean_free_path_along_best_axis_1e-16_ohm_m2": 38.9, "resistivity_times_mean_free_path_along_worst_axis_1e-16_ohm_m2": 85.4}, "ground_state": {"method": "r²SCAN", "program": "dft", "energy_above_hull_meV_per_atom": 53, "magnetic_order": "none"}, "notes_on_the_results": {"notes": ["The plasma frequency is 1.36 eV along c, 0.88 along b and 0.84 along a, with a root mean square of 1.05. On their own k-mesh, these sums have 0.76 states per eV and atom at the Fermi level.", "The resistivity times λ is 38.9 × 10⁻¹⁶ Ω m² along c, 77.6 along a and 85.4 along b, with a harmonic mean of 59.6."]}, "run_times": {"this_property": ["r²SCAN single point with band energies, 5 runs (20 atoms, 90 k-points): from 16 s (bands at 33 k-points) to 4.9 min (bands at 320 k-points) on 16 vCPUs, summing to 11 min.", "BoltzTraP2, band interpolation and Boltzmann transport, 3 runs (20 atoms, 11 bands): from 3 s (33 irreducible k-points) to 3 s (185 irreducible k-points) on 4 vCPUs (Intel Xeon), summing to 9 s.", "Together these used 3.0 vCPU-hours."]}}